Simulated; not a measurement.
{"formula": "Ba2PtIn2", "space_group": "C2/m", "property": "electric field gradients and quadrupole couplings", "method": {"name": "r²SCAN", "program": "dft", "known_error": "These runs use's own PAW data, which differ from the ground state's."}, "notes": ["The gradients are for atoms at rest. Vzz is the tensor's principal value of largest size. A coupling is the size of eQVzz/h, for the isotope's tabulated quadrupole moment Q (Stone, IAEA, INDC(NDS)-0833, 2021). A site's number counts its element's sites in the structure's order.", "Spin–orbit coupling is left out, which can move the gradients at and beside Pt and In. In our tests it moved some heavy elements' by next to nothing, and Bi's in Bi₂Se₃ by over half.", "We haven't compared a gradient at Pt with measurement, so the known error doesn't cover it."], "caution": "Some of these results are doubtful; see the notes after them.", "values": {"sites": {"Ba1": {"Vzz_1e21_V_per_m2": 7.97, "asymmetry": 0.15, "isotope": "137Ba", "quadrupole_coupling_size_MHz": 45.5, "highest_NQR_line_MHz": 22.8}, "Ba2": {"Vzz_1e21_V_per_m2": -6.07, "asymmetry": 0.44, "isotope": "137Ba", "quadrupole_coupling_size_MHz": 34.6, "highest_NQR_line_MHz": 17.9}, "Pt": {"Vzz_1e21_V_per_m2": -20.9, "asymmetry": 0.22, "Vzz_axis": "towards a neighbouring In"}, "In1": {"Vzz_1e21_V_per_m2": 2.27, "asymmetry": 0.55, "isotope": "115In", "quadrupole_coupling_size_MHz": 42.4, "highest_NQR_line_MHz": 6.9}, "In2": {"Vzz_1e21_V_per_m2": 14.7, "asymmetry": 0.28, "isotope": "115In", "quadrupole_coupling_size_MHz": 274, "highest_NQR_line_MHz": 45.4}}}, "structure": {"cell": {"a": 13.046, "b": 4.395, "c": 12.576, "beta": 114.16}, "sites": [["Ba", "4i", 0.0045, 0, 0.1572], ["Ba", "4i", 0.1942, 0, 0.6254], ["Pt", "4i", 0.3214, 0, 0.1781], ["In", "4i", 0.3024, 0, 0.9409], ["In", "4i", 0.4786, 0, 0.6137]], "relaxed_in": "r²SCAN", "starting_structure": "a calculated one from the Alexandria database"}, "ground_state": {"method": "r²SCAN", "program": "dft", "energy_above_hull_meV_per_atom": 54, "magnetic_order": "none"}, "notes_on_the_results": {"notes": ["By Löwdin's projections in the DFT code, Pt's d orbitals hold 9.13 electrons, and dxy + dx²−y² − (dxz + dyz)/2 − dz² is +0.06, with z along the axis of Vzz. These counts move charge from anions to cations, so they compare only between sites with like neighbours, and to about 0.03 electron. A positive imbalance makes Vzz more positive, but uneven p orbitals, which aren't counted, often outweigh it.", "The gradient at Pt is what is left of large parts that cancel.", "At Ba1, Ba2, In1 and In2, a coarser mesh of k-points may change the gradient by up to a quarter, or by 0.04 × 10²¹ V/m² where it is small."]}, "run_times": {"this_property": ["r²SCAN single point with electric field gradients (10 atoms, 1,458 k-points): 62 s on 16 vCPUs (Intel Xeon).", "r²SCAN single point with electric field gradients on a coarser k-mesh as a check (10 atoms, 625 k-points): 76 s on 4 vCPUs (Intel Xeon).", "r²SCAN single point (10 atoms, 288 k-points): 22 s on 16 vCPUs (AMD EPYC).", "Together these used 27 vCPU-minutes."]}}